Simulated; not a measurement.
{"formula": "SrY2O4", "space_group": "Pnma", "property": "vacancy", "of": {"defect": "Sr vacancy", "charge": 0}, "method": {"name": "r²SCAN supercell, relaxed in a fixed cell", "program": "dft", "known_error": "In 25 pure metals the vacancy's energy was 0.3 eV from the measured one on average and up to 1.1 eV off, and five vacancies other than O's in compounds with a gap were 0.2 to 1.1 eV too low; no alloy or metallic compound was checked, and of magnetic compounds only two oxides, whose O vacancies were 0.3 and 0.9 eV too high."}, "notes": ["It is in a supercell of 84 atoms that repeats every 10.1 Å.", "In the compound the chemical potential of Sr is at most its element's, and wherever it is lower, the vacancy costs less by as much.", "Only the neutral defect was calculated, though in a crystal with a gap a charged one may cost less.", "The remaining notes are on the crystal's structure and ground state.", "The gap in r²SCAN is typically 20 to 30% too narrow, by our tests."], "caution": "Some of these results are doubtful; see the notes after them.", "structure": {"cell": {"a": 10.072, "b": 3.409, "c": 11.92}, "sites": [["Sr", "4c", 0.2472, 0.25, 0.1496], ["Y", "4c", 0.0769, 0.25, 0.3879], ["Y", "4c", 0.0771, 0.25, 0.8895], ["O", "4c", 0.075, 0.25, 0.5773], ["O", "4c", 0.2886, 0.25, 0.8249], ["O", "4c", 0.3742, 0.25, 0.5199], ["O", "4c", 0.4853, 0.25, 0.2839]], "relaxed_in": "r²SCAN", "starting_structure": "a measured one from the Crystallography Open Database"}, "values": {"formation_energy_with_its_atom_put_in_its_element_eV": 8.36, "the_same_with_no_atom_moved_eV": 10.07, "element_as": "fcc Sr (space group Fm-3m, ferromagnetic in r²SCAN, unlike the real metal; the moments lower that metal by about 8 meV per Sr atom)", "change_of_net_moment_muB": null}, "ground_state": {"method": "r²SCAN", "program": "dft", "energy_above_hull_meV_per_atom": 0, "magnetic_order": "none"}, "notes_on_the_results": {"notes": ["Relaxing moves the nearest atoms: 8 O by 0.12 to 0.25 Å outwards.", "It has no moment. A state with 1.5 μB lies 0.02 eV lower in this cell. It was set aside, since it lies higher once each has its estimated correction for band filling. That estimate is rough for such a vacancy, so its moment is unsure. The crystal's gap in r²SCAN is 4.29 eV, and the vacancy leaves 2.0 holes in the valence band or near it. Electrons or holes crowd the band of so small a cell, and an estimate of that, 0.28 eV, has been taken off the energy. Even so, the vacancy's energy can lie 0.5 eV from a lone one's.", "Many real oxides, nitrides and halides trap a hole on one or two anions beside a cation's vacancy, and a functional without exact exchange tends to spread it. So such a vacancy's empty levels may lie much deeper in the gap, and nothing here shows that it is a shallow acceptor.", "A learned potential (PET-OMat) gave DFT its first guess, and found no other low minimum by pushing the atoms around this vacancy. Four further starting structures for DFT had a new bond between two of the vacancy's anions. Those gave no clearly lower form. Also relaxed: the same site from a starting structure with bonded anions, 0.29 eV higher (its largest move is O's 1.06 Å and its shortest new contact is O–O at 1.52 Å); the same site from a starting structure with bonded anions, 0.90 eV higher (its largest move is O's 1.18 Å and its shortest new contact is O–O at 1.51 Å); the same site from a starting structure with bonded anions, 0.94 eV higher (its largest move is O's 1.52 Å and its shortest new contact is O–O at 1.49 Å); the same site from a starting structure with bonded anions, 1.29 eV higher."]}, "run_times": {"this_property": ["The learned potential PET-OMat, relaxations of a supercell with a vacancy (83 atoms, 1 defect position): 57 s on 16 vCPUs (AMD EPYC).", "r²SCAN relaxation in a fixed cell, 7 runs (4 k-points): from 24 s (84 atoms, 5 steps) to 59 s (83 atoms, spin-polarised, 5 steps) on 16 vCPUs (AMD EPYC), summing to 4.8 min.", "r²SCAN single point, 14 runs: from 9 s (28 atoms, 81 k-points) to 92 s (83 atoms, 3×3×3 k-mesh) on 16 vCPUs (AMD EPYC), summing to 8.4 min.", "r²SCAN single point, 3 runs: from 10 s (28 atoms, 12 k-points) to 6.1 min (83 atoms, 4 k-points, spin-polarised) on 4 vCPUs, summing to 10 min.", "Together these used 4.5 vCPU-hours.", "Its runs, timed or not, include those on the perfect crystal, but not any shared ones behind its element's energy."]}}